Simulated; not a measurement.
{"formula": "CuSc2(P2O7)2", "space_group": "P2_1/c", "property": "Bader charges", "method": {"name": "r²SCAN+U (U = 3 eV on Cu), with Bader's analysis of the density", "program": "our DFT code", "known_error": "In our tests on over 100 crystals, our DFT code's and VASP's mean charges of an element differed by 0.01 e in the median, and by about 0.3 e at most, in perchlorates, where our DFT code's match a calculation with all the electrons."}, "notes": ["Sites are numbered by element in the order of the structure's list, and are given only where an element's atoms differ by 0.05 e or more.", "A Bader charge is not an oxidation state: in a salt it's usually smaller, and in an alloy it also counts how the atoms share the space.", "Our own script averages the atoms' charges, and gives any maximum of the density on a bond between two like atoms of a non-metal or metalloid to those atoms.", "The remaining notes are on the crystal's structure and ground state.", "In our tests on ten oxides and oxychlorides of divalent Cu, the gap in r²SCAN with a U missed measured ones by 0.4 eV on average, and was from 1.0 too narrow to 0.4 too wide.", "r²SCAN+U can choose the wrong magnetic order, or give one to a crystal that really has none."], "caution": "The crystal's structure or ground state is in some doubt; see the notes after the results.", "values": {"mean_charges_e": {"Cu": 1.29, "Sc": 2.23, "P": 3.9, "O": -1.53}, "charges_of_unlike_sites_e": {"O1": -1.53, "O2": -1.48, "O3": -1.52, "O4": -1.49, "O5": -1.6, "O6": -1.54, "O7": -1.52}, "mean_basin_volumes_Å3": {"Cu": 13.3, "Sc": 8.4, "P": 2.8, "O": 16.7}}, "structure": {"cell": {"a": 6.744, "b": 5.381, "c": 17.134, "beta": 110.89}, "sites": [["Cu", "2a", 0, 0, 0], ["Sc", "4e", 0.2164, 0.2541, 0.8803], ["P", "4e", 0.1165, 0.246, 0.1664], ["P", "4e", 0.4439, 0.2375, 0.5942], ["O", "4e", 0.0065, 0.5334, 0.8798], ["O", "4e", 0.0327, 0.0031, 0.1164], ["O", "4e", 0.1296, 0.2164, 0.255], ["O", "4e", 0.2513, 0.2037, 0.0137], ["O", "4e", 0.3551, 0.2319, 0.6693], ["O", "4e", 0.3923, 0.5606, 0.3859], ["O", "4e", 0.4725, 0.019, 0.4109]], "relaxed_in": "r²SCAN+U (U = 3 eV on Cu)", "starting_structure": "a guess, made by putting other elements into another crystal's structure, and relaxing or resizing it with learned potentials"}, "ground_state": {"method": "r²SCAN+U", "program": "our DFT code", "energy_above_hull_meV_per_atom": 0, "magnetic_order": "ferromagnetic", "kind_of_order_is_decided_in_this_method": false}, "notes_on_the_results": {"notes": ["The basins leave out 6% of the cell, where the density is under 0.001 electrons per bohr³.", "The remaining notes are on the crystal's structure and ground state.", "The magnetic order is undecided, since the lowest states are too close to rank with confidence.", "The gap depends on the order: in r²SCAN+U and on the same k-points, another state, with opposed spins and no net moment, has a gap that is 0.05 eV wider."]}, "run_times": {"this_property": ["Our DFT code, r²SCAN+U single point with Bader charges (42 atoms, 72 k-points, spin-polarised): 91 s on 16 vCPUs (AMD EPYC)."]}}